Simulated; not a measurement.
{"material": "P4/mmm TiAlN₂(001) [rock salt (100)] on Pnma PtGe(011)", "family": "joints between two conductors", "design": {"substrate": "PtGe", "film": "TiAlN2", "fit": 1}, "method": "One abrupt interface between two stoichiometric slabs in vacuum, at 0 K, with the film strained to the substrate. Indices are on the axes of each space group's standard setting. Each crystal was relaxed beforehand in r²SCAN+rVV10 in VASP. The learned potential PET-MAD ranked its faces and endings, and with D3 chose the arrangement, and but for magnetic metals and some other magnets set the film's thinning and inner displacements and each slab's far face, which DFT holds as they are. r²SCAN+rVV10 in our DFT code (PAW, 480 eV, dipole correction) relaxed up to 6 Å on each side of the interface, and the same atoms of each slab alone, for up to three pairs of endings. The values are those of the pair with the highest work of separation less the cost of its two cuts, which is the potential's less what the bare slabs gain in DFT.", "check_against_measurements": {"summary": "The works were compared with published values for 30 pairs. The 6 pairs of solid elements, whose values rest on estimated surface energies, were 0.27 J/m² off (root mean square), but the 24 of a metal on a carbide, nitride or boride, mostly measured as liquid drops and then raised by 28% (the median by which the solid metals' calculated surface energies exceed their liquids' measured surface tensions), were 1.3 J/m² too high on average, and their differences hardly beat predicting none (1.15 against 1.26 J/m²). The work functions of 41 faces, nearly all of elements, were 0.31 eV off, and 0.11 eV too low on average. Works between other compounds, and the distance, are unchecked. About a fifth of the library was added after this comparison: most of its magnets, ordered alloys and semimetals, every crystal of over 24 atoms, and those with Pr, Nd or a noble gas.", "properties": {"work of separation": {"bar": "missed, with an error in a change of 1.18 J/m², against a bar of 0.45 and 1.44 for predicting no change", "least_change_taken_as_resolved": "1.45 J/m²"}, "contact potential": {"bar": "missed, with an error in a change of 0.41 eV, against a bar of 0.30 and 0.82 for predicting no change", "least_change_taken_as_resolved": "0.45 eV"}}}, "warnings": ["Under this face, TiAlN₂'s ordered cell has planes with unlike shares of Al and Ti, where a random alloy's are alike. So its bare levels and the values belong to this ordering and ending, and needn't be the alloy's.", "TiAlN₂ is a small ordered cell, which stands for a crystal whose mixed atoms are usually disordered.", "Nothing tests how far the two crystals would react in time, or whether this interface could be grown. Other faces, endings or oxygen contents can give very different values."], "substrate": {"formula": "PtGe", "space_group": "Pnma", "lattice_lengths_A": [5.757, 3.713, 6.092], "face": "(011)", "cells_in_the_ending": 1, "outer_planes_before_relaxing": "Ge₂, Pt₂ at 0.9 Å, Pt₂ at 1.3 Å, Ge₂ at 2.1 Å", "on_the_relaxed_bare_face": "each element's outermost atom lies at a depth of 0.0 Å for Ge and 1.0 Å for Pt", "bare_work_function_eV": 4.88}, "film": {"formula": "TiAlN2", "space_group": "P4/mmm", "lattice_lengths_A": [2.923, 2.923, 4.207], "face": "(001)", "cells_in_the_ending": 1, "outer_planes_before_relaxing": "TiN, AlN at 2.1 Å", "on_the_relaxed_bare_face": "each element's outermost atom lies at a depth of 0.0 Å for N, 0.1 Å for Ti and 2.1 Å for Al", "note": "The lattice lengths are the unstrained crystal's, and the bare levels the strained film's.", "bare_work_function_eV": 1.61}, "fit": "10 cells of TiAlN₂(001) on 2 of PtGe(011), with [100] along [100], in 82.1 Å² and 184 atoms; the film is strained by −1.5% and −2.4% in the plane and +1.9% along its normal", "values": {"work_of_separation_J_per_m2": 2.17, "shortest_distance_across_A": 2.56, "contact_potential_eV": -3.27}, "standard_errors": {}, "definitions": {"work_of_separation_J_per_m2": "The energy to part the interface into two relaxed slabs, with the film still strained.", "shortest_distance_across_A": "The shortest distance between an atom of the substrate and one of the film.", "contact_potential_eV": "The film's work function less the substrate's, on the bare faces that join."}, "search": ["the learned potential PET-MAD, with D3's dispersion, relaxed 32 placings of 2 pairs of endings, and has a work of separation of 2.00 J/m² for this one", "PtGe ends, before relaxing and in one cell of its face, in Ge₂, Pt₂ at 0.9 Å, Pt₂ at 1.3 Å, Ge₂ at 2.1 Å", "TiAlN₂ ends, before relaxing and in one cell of its face, in TiN, AlN at 2.1 Å", "TiAlN₂'s indices are on its ordered cell's axes, and its (001) is the (100) face of its parent rock salt"], "other_endings": ["in the same DFT with TiAlN₂ ending in AlN, TiN at 2.1 Å, which ranks 0.58 J/m² behind: contact potential −2.46 eV and work of separation 1.60 J/m², with a bare work function of 2.42 eV for TiAlN₂ and N–Ge nearest across (its joined cell's furthest atom, of Al, moved 1.06 Å)"], "bonding": "shortest distance across 2.56 Å (N–Ge, the film's atom first); contacts within 1.17 times their covalent radii and 0.7 Å of both atoms' shortest: Ti–Ge 12.2 per nm² at 2.58–3.01 Å, Ti–Pt 12.2 per nm² at 2.67–3.38 Å", "structure": {"cell_A": [[5.757, 0.0, 0.0], [0.0, 14.268, 0.0], [0.0, 0.0, 38.4]], "symbols": "Ge Ge Pt Pt Pt Pt Ge Ge Ge Ge Pt Pt Pt Pt Ge Ge Ge Ge Pt Pt Pt Pt Ge Ge Ge Ge Pt Pt Pt Pt Ge Ge Ge Ge Pt Pt Pt Pt Ge Ge Ge Ge Pt Pt Pt Pt Ge Ge Ge Ge Pt Pt Pt Pt Ge Ge Ge Ge Pt Pt Pt Pt Ge Ge Al N Ti N Al N Ti N Al N Ti N Al N Ti N Al N Ti N Al N Ti N Al N Ti N Al N Ti N Al N Ti N Al N Ti N Al N Ti N Al N Ti N Al N Ti N Al N Ti N Al N Ti N Al N Ti N Al N Ti N Al N Ti N Al N Ti N Al N Ti N Al N Ti N Al N Ti N Al N Ti N Al N Ti N Al N Ti N Al N Ti N Al N Ti N Al N Ti N Al N Ti N Al N Ti N", "substrate_atoms": 64, "positions_from_the_learned_potential_A": [[4.76, 3.07, 7.08], [3.88, 6.64, 7.08], [2.88, 1.64, 8.01], [5.76, 5.21, 8.01], [2.94, 4.55, 8.23], [5.7, 0.99, 8.23], [1.07, 3.09, 9.02], [1.81, 6.66, 9.02], [4.63, 4.9, 10.18], [4.0, 1.34, 10.17], [2.84, 3.41, 11.07], [0.04, 6.98, 11.08], [2.88, 6.4, 11.36], [5.75, 2.83, 11.36], [1.07, 4.93, 12.28], [1.81, 1.36, 12.28], [4.69, 6.81, 13.31], [3.95, 3.24, 13.31], [2.86, 5.35, 14.18], [0.01, 1.78, 14.19], [2.91, 1.19, 14.58], [5.71, 4.75, 14.54], [1.11, 6.85, 15.38], [1.74, 3.28, 15.41], [4.67, 1.56, 16.51], [3.91, 5.12, 16.49], [2.9, 0.14, 17.58], [5.72, 3.71, 17.46], [2.88, 3.0, 17.6], [5.69, 6.58, 17.55], [0.99, 1.6, 18.45], [1.87, 5.19, 18.35], [4.76, 10.21, 7.08], [3.88, 13.78, 7.08], [2.88, 8.77, 8.01], [5.76, 12.34, 8.01], [2.94, 11.69, 8.23], [5.7, 8.12, 8.23], [1.07, 10.23, 9.02], [1.81, 13.8, 9.02], [4.63, 12.04, 10.18], [4.0, 8.47, 10.17], [2.84, 10.54, 11.07], [0.04, 14.11, 11.08], [2.88, 13.53, 11.36], [5.75, 9.97, 11.36], [1.07, 12.06, 12.28], [1.81, 8.5, 12.28], [4.69, 13.94, 13.31], [3.95, 10.38, 13.31], [2.88, 12.5, 14.22], [0.02, 8.93, 14.2], [2.92, 8.31, 14.5], [5.75, 11.88, 14.54], [1.11, 13.98, 15.41], [1.8, 10.41, 15.42], [4.74, 8.73, 16.5], [3.97, 12.29, 16.52], [2.87, 7.28, 17.32], [0.04, 10.87, 17.49], [2.97, 10.15, 17.6], [5.74, 13.74, 17.62], [1.04, 8.71, 18.35], [1.9, 12.28, 18.44], [4.33, 1.25, 31.24], [0.01, 14.09, 31.32], [0.01, 14.09, 29.13], [4.33, 1.25, 29.13], [4.33, 1.25, 27.01], [0.01, 14.09, 27.01], [0.01, 14.09, 24.89], [4.33, 1.25, 24.93], [4.32, 1.25, 22.74], [0.0, 14.1, 22.8], [5.76, 14.11, 20.58], [4.32, 1.25, 20.76], [4.33, 12.67, 31.24], [0.01, 11.24, 31.32], [0.01, 11.24, 29.13], [4.33, 12.66, 29.13], [4.33, 12.66, 27.01], [0.01, 11.24, 27.01], [0.01, 11.24, 24.89], [4.33, 12.67, 24.94], [4.33, 12.67, 22.73], [5.76, 11.24, 22.8], [0.0, 11.22, 20.56], [4.34, 12.66, 20.75], [4.33, 9.81, 31.24], [0.01, 8.39, 31.32], [0.01, 8.38, 29.13], [4.33, 9.81, 29.13], [4.33, 9.81, 27.01], [0.01, 8.38, 27.01], [0.01, 8.39, 24.9], [4.33, 9.81, 24.94], [4.32, 9.81, 22.74], [0.0, 8.39, 22.83], [0.01, 8.35, 20.68], [4.33, 9.79, 20.75], [4.33, 6.96, 31.24], [0.01, 5.53, 31.32], [0.01, 5.53, 29.13], [4.33, 6.96, 29.13], [4.33, 6.96, 27.01], [0.01, 5.53, 27.01], [0.01, 5.53, 24.89], [4.33, 6.96, 24.94], [4.33, 6.96, 22.75], [0.0, 5.54, 22.82], [0.03, 5.52, 20.51], [4.32, 6.96, 20.75], [4.33, 4.11, 31.24], [0.01, 2.68, 31.32], [0.01, 2.68, 29.13], [4.33, 4.1, 29.13], [4.33, 4.1, 27.01], [0.01, 2.68, 27.01], [0.01, 2.67, 24.89], [4.33, 4.1, 24.93], [4.34, 4.11, 22.75], [0.0, 2.66, 22.81], [5.75, 2.71, 20.62], [4.33, 4.12, 20.75], [1.45, 1.25, 31.24], [2.89, 14.09, 31.32], [2.89, 14.09, 29.13], [1.45, 1.25, 29.13], [1.45, 1.25, 27.01], [2.89, 14.09, 27.01], [2.89, 14.09, 24.89], [1.45, 1.25, 24.92], [1.46, 1.25, 22.76], [2.89, 14.08, 22.8], [2.9, 14.08, 20.57], [1.49, 1.23, 20.81], [1.45, 12.67, 31.24], [2.89, 11.24, 31.32], [2.89, 11.24, 29.13], [1.45, 12.66, 29.13], [1.45, 12.66, 27.01], [2.89, 11.24, 27.01], [2.89, 11.24, 24.89], [1.45, 12.67, 24.92], [1.44, 12.67, 22.76], [2.9, 11.25, 22.81], [2.89, 11.21, 20.63], [1.41, 12.68, 20.81], [1.45, 9.81, 31.24], [2.89, 8.39, 31.32], [2.89, 8.38, 29.13], [1.45, 9.81, 29.13], [1.45, 9.81, 27.01], [2.89, 8.38, 27.01], [2.89, 8.39, 24.89], [1.45, 9.81, 24.93], [1.46, 9.81, 22.78], [2.89, 8.39, 22.82], [2.87, 8.4, 20.45], [1.45, 9.84, 20.86], [1.45, 6.96, 31.24], [2.89, 5.53, 31.32], [2.89, 5.53, 29.13], [1.45, 6.96, 29.13], [1.45, 6.96, 27.01], [2.89, 5.53, 27.01], [2.89, 5.53, 24.9], [1.45, 6.96, 24.93], [1.45, 6.97, 22.78], [2.89, 5.53, 22.83], [2.89, 5.56, 20.69], [1.45, 6.96, 20.85], [1.45, 4.11, 31.24], [2.89, 2.68, 31.32], [2.89, 2.68, 29.13], [1.45, 4.1, 29.13], [1.45, 4.1, 27.01], [2.89, 2.68, 27.01], [2.89, 2.68, 24.89], [1.45, 4.1, 24.92], [1.44, 4.11, 22.78], [2.9, 2.68, 22.81], [2.89, 2.69, 20.6], [1.43, 4.08, 20.85]], "relaxed_positions_A": [[4.76, 3.07, 7.08], [3.88, 6.64, 7.08], [2.88, 1.64, 8.01], [5.76, 5.21, 8.01], [2.94, 4.55, 8.23], [5.7, 0.99, 8.23], [1.07, 3.09, 9.02], [1.81, 6.66, 9.02], [4.63, 4.9, 10.18], [4.0, 1.34, 10.17], [2.84, 3.41, 11.07], [0.04, 6.98, 11.08], [2.88, 6.4, 11.36], [5.75, 2.83, 11.36], [1.07, 4.93, 12.28], [1.81, 1.36, 12.28], [4.69, 6.81, 13.31], [3.95, 3.24, 13.31], [2.88, 5.34, 14.19], [-0.02, 1.77, 14.2], [2.88, 1.16, 14.57], [5.73, 4.73, 14.52], [1.12, 6.82, 15.4], [1.73, 3.25, 15.43], [4.66, 1.51, 16.53], [3.9, 5.05, 16.51], [2.92, 0.08, 17.6], [5.69, 3.65, 17.48], [2.85, 2.94, 17.73], [5.68, 6.51, 17.61], [0.91, 1.56, 18.44], [1.85, 5.14, 18.37], [4.76, 10.21, 7.08], [3.88, 13.78, 7.08], [2.88, 8.77, 8.01], [5.76, 12.34, 8.01], [2.94, 11.69, 8.23], [5.7, 8.12, 8.23], [1.07, 10.23, 9.02], [1.81, 13.8, 9.02], [4.63, 12.04, 10.18], [4.0, 8.47, 10.17], [2.84, 10.54, 11.07], [0.04, 14.11, 11.08], [2.88, 13.53, 11.36], [5.75, 9.97, 11.36], [1.07, 12.06, 12.28], [1.81, 8.5, 12.28], [4.69, 13.94, 13.31], [3.95, 10.38, 13.31], [2.9, 12.49, 14.23], [0.0, 8.92, 14.2], [2.91, 8.3, 14.52], [5.76, 11.86, 14.54], [1.09, 13.96, 15.45], [1.8, 10.4, 15.42], [4.72, 8.64, 16.5], [3.98, 12.23, 16.53], [2.9, 7.21, 17.41], [0.01, 10.77, 17.46], [2.97, 10.05, 17.66], [5.74, 13.62, 17.77], [1.03, 8.63, 18.34], [1.95, 12.18, 18.39], [4.33, 1.26, 31.39], [0.01, 14.1, 31.48], [0.02, 14.1, 29.28], [4.33, 1.26, 29.28], [4.33, 1.26, 27.17], [0.02, 14.1, 27.17], [0.01, 14.1, 25.01], [4.33, 1.26, 25.1], [4.31, 1.25, 22.76], [-0.0, 14.11, 22.92], [5.78, 14.12, 20.52], [4.3, 1.25, 20.8], [4.33, 12.68, 31.39], [0.01, 11.25, 31.48], [0.02, 11.25, 29.28], [4.33, 12.67, 29.28], [4.33, 12.68, 27.17], [0.02, 11.25, 27.17], [0.01, 11.25, 25.01], [4.33, 12.67, 25.1], [4.35, 12.67, 22.75], [5.76, 11.25, 22.97], [0.02, 11.26, 20.2], [4.35, 12.66, 20.79], [4.33, 9.82, 31.39], [0.01, 8.4, 31.48], [0.02, 8.39, 29.28], [4.33, 9.82, 29.28], [4.33, 9.82, 27.17], [0.02, 8.39, 27.17], [0.01, 8.4, 25.0], [4.33, 9.82, 25.09], [4.33, 9.84, 22.75], [0.02, 8.41, 22.91], [0.03, 8.39, 20.71], [4.35, 9.82, 20.79], [4.33, 6.97, 31.39], [0.01, 5.54, 31.48], [0.02, 5.54, 29.28], [4.33, 6.97, 29.28], [4.33, 6.97, 27.17], [0.02, 5.54, 27.17], [0.01, 5.54, 25.0], [4.33, 6.97, 25.07], [4.33, 6.98, 22.78], [0.01, 5.54, 22.93], [0.05, 5.54, 20.37], [4.33, 6.98, 20.82], [4.33, 4.12, 31.39], [0.01, 2.69, 31.48], [0.02, 2.69, 29.28], [4.33, 4.11, 29.28], [4.33, 4.11, 27.17], [0.02, 2.69, 27.17], [0.01, 2.68, 25.0], [4.34, 4.11, 25.07], [4.34, 4.11, 22.78], [0.01, 2.66, 22.9], [5.78, 2.69, 20.6], [4.34, 4.13, 20.81], [1.45, 1.26, 31.39], [2.89, 14.1, 31.48], [2.89, 14.1, 29.28], [1.46, 1.26, 29.28], [1.46, 1.26, 27.17], [2.89, 14.1, 27.17], [2.9, 14.1, 25.01], [1.46, 1.26, 25.07], [1.49, 1.24, 22.8], [2.91, 14.08, 22.96], [2.91, 14.05, 20.32], [1.55, 1.22, 20.89], [1.45, 12.68, 31.39], [2.89, 11.25, 31.48], [2.89, 11.25, 29.28], [1.46, 12.67, 29.28], [1.46, 12.68, 27.17], [2.89, 11.25, 27.17], [2.9, 11.25, 25.01], [1.45, 12.68, 25.07], [1.44, 12.69, 22.8], [2.9, 11.26, 22.91], [2.87, 11.24, 20.6], [1.4, 12.71, 20.91], [1.45, 9.82, 31.39], [2.89, 8.4, 31.48], [2.89, 8.39, 29.28], [1.46, 9.82, 29.28], [1.46, 9.82, 27.17], [2.89, 8.39, 27.17], [2.9, 8.4, 25.0], [1.46, 9.83, 25.07], [1.46, 9.85, 22.8], [2.9, 8.41, 22.94], [2.86, 8.42, 20.29], [1.45, 9.87, 20.88], [1.45, 6.97, 31.39], [2.89, 5.54, 31.48], [2.89, 5.54, 29.28], [1.46, 6.97, 29.28], [1.46, 6.97, 27.17], [2.89, 5.54, 27.17], [2.9, 5.54, 25.0], [1.46, 6.97, 25.06], [1.46, 6.98, 22.82], [2.89, 5.53, 22.91], [2.88, 5.56, 20.71], [1.46, 6.98, 20.89], [1.45, 4.12, 31.39], [2.89, 2.69, 31.48], [2.89, 2.69, 29.28], [1.46, 4.11, 29.28], [1.46, 4.11, 27.17], [2.89, 2.69, 27.17], [2.9, 2.69, 25.01], [1.45, 4.11, 25.06], [1.44, 4.09, 22.82], [2.91, 2.69, 22.95], [2.9, 2.7, 20.39], [1.44, 4.07, 20.9]], "largest_force_eV_per_A": 0.035}, "run_times": ["structure search with the learned potential PET-MAD and D3 (184 atoms): 216 s on 16 vCPUs (Intel Xeon).", "r²SCAN+rVV10 relaxation of a slab in our DFT code, 5 runs (64 to 184 atoms): 164 to 2,738 s each on 16 vCPUs (Intel Xeon).", "r²SCAN+rVV10 single point of a slab in our DFT code, 5 runs (64 to 184 atoms): 99 to 404 s each on 16 vCPUs (Intel Xeon)."]}